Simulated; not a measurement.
{"formula": "FeIrO5", "space_group": "P-1", "property": "magnetic moments under pressure", "method": {"name": "r²SCAN+U (U = 2.5 eV on Fe), from cells of slightly less and more volume with the shape and atoms relaxed, at 0 K", "program": "dft", "known_error": "In our tests of r²SCAN on three strongly magnetic metals, the net moment's fall with pressure was within 12% of the measured one in two of them, but three times too small in YFe₂, and in 29 crystals whose d ln m/d ln V was 1 or more, another meta-GGA found no magnetic order in half, and typically differed by a factor of two in the rest."}, "notes": ["The values leave out spin–orbit coupling.", "The remaining notes are on the crystal's structure and ground state.", "The magnetic orders were compared without spin–orbit coupling, which is strong on Ir, and can change which is lowest.", "r²SCAN+U can choose the wrong magnetic order, or give one to a crystal that really has none."], "caution": "The crystal's structure or ground state is in some doubt; see the notes after the results.", "structure": {"cell": {"a": 5.017, "b": 5.163, "c": 6.961, "alpha": 108.87, "beta": 96.81, "gamma": 106.89}, "sites": [["Fe", "2i", 0.4787, 0.263, 0.776], ["Ir", "1a", 0, 0, 0], ["Ir", "1g", 0, 0.5, 0.5], ["O", "2i", 0.1533, 0.8574, 0.7546], ["O", "2i", 0.1539, 0.3061, 0.6312], ["O", "2i", 0.2227, 0.875, 0.1462], ["O", "2i", 0.3264, 0.3284, 0.0389], ["O", "2i", 0.3467, 0.661, 0.4403]], "relaxed_in": "r²SCAN+U (U = 2.5 eV on Fe)", "starting_structure": "a calculated one from the Alexandria database"}, "values": {"log_moment_slope_with_log_volume": 0.18, "hydrostatic_bulk_modulus_GPa": 91.7}, "ground_state": {"method": "r²SCAN+U", "program": "dft", "energy_above_hull_meV_per_atom": 175, "magnetic_order": "ferrimagnetic"}, "notes_on_the_results": {"notes": ["With 2% less and more volume (steps of 0.02 in ln V), and the shape and atoms relaxed, in the same magnetic order, the pressure changes by +1.96 and −1.71 GPa, which is a bulk modulus of 91.7 GPa. Each 1% of volume changes a by 0.35%, b by 0.33% and c by 0.31%, and the angles too.", "The integral of the spin density's size, which is 0.77 μB per atom, changes by −0.43% when squeezed and by +0.29% when stretched, so d ln m/d ln V is 0.18. The net moment changes by −0.092 and +0.107 μB per formula unit.", "The remaining notes are on the crystal's structure and ground state.", "The crystal's relaxation moved far from the starting structure.", "The crystal's relaxation began in space group C2/c with 14 atoms in the primitive cell, and didn't keep that symmetry.", "The crystal comes out as a metal with its U, which suits insulators: a U favours moments, and an order of charges or orbitals that would open a gap can be missed."]}, "run_times": {"this_property": ["r²SCAN+U relaxation in a fixed cell, 11 runs (14 atoms, 600 k-points, spin-polarised): from 2.4 min (4 steps) to 4.3 min (7 steps) on 16 vCPUs (Intel Xeon), summing to 36 min."]}}